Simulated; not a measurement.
{"film": "W", "face": "W(110)", "precursor": "WOF4", "co_reactants": ["HCHO"], "about": "A calculated cycle of thermal atomic layer deposition (ALD), in growth on one face of the film itself, so it says nothing of nucleation on another material. Its values are calculated, and use a measurement only where they say so. The precursor and the process may never have been tried, and volatility wasn't calculated. * marks an adsorbed species, (g) a gas and (s) a solid. Formulas show which atoms are joined, and no multiple bonds.", "caveat": "In rev-vdW-DF2's tests of this slab with Cl, CO and an adatom, a finer k-mesh than the energies' moved an energy of adsorption by up to 0.04 eV (2.1%), a wider cell (where the site was the same) by 0.010 eV (0.5%), and more held layers by 0.02 eV (0.8%), where the percentages are of those energies' mean size.", "series": ["Thermal ALD on W(110) with HCHO, in which the metal's precursor changes", "Thermal ALD on W(110) from WOF4, in which the co-reactant changes", "Thermal ALD from WOF4 and HCHO, in which the film or its face changes"], "conditions": "WOF4 at 10 Pa for 2 s, then HCHO at 100 Pa for 10 s, each followed by 5 s in vacuum.", "method": {"slab": "The slab was cut from the crystal at rev-vdW-DF2's lattice (a = 3.172 Å), and is 6.7 Å thick, with its lowest 50% of atoms held.", "dft": "Plane-wave PAW DFT in our DFT code. Each adsorbed fragment and each step was calculated alone on a slab about 11 to 14 Å wide. Learned potentials proposed poses and paths, and rev-vdW-DF2 gave the structures and the adsorbates' harmonic vibrations. r²SCAN+rVV10, optB88-vdW and RPBE are single points on those. optB88-vdW is close kin to rev-vdW-DF2, so their agreement shows little. RPBE has no dispersion, and can leave a molecule unbound on those structures, which acts as a false barrier to its landing, so its kinetics means little for bulky precursors.", "network": "The steps were listed by rule: the loss of each ligand, the scissions of small fragments, chosen transfers of H and of ligands, and the ways to volatile products. A step outside that list may be faster. A metal complex or silane that any of our cycles doses is taken only in the pose in which it lands, even where a step makes it on the face. Some have a form that is lower by 0.2 to about 2 eV, so such a step can be far too slow. No step here joins C* to C2*, which can matter. ", "rates": "Harmonic transition-state theory, on the adsorbates' own modes less a saddle's lowest, with those under 50 cm⁻¹ raised to that, and ideal gases with their full entropy. There's no tunnelling, and equivalent paths count once. Diffusion and a molecule's landing in its adsorbed state are assumed to have no barrier. An atom joins or leaves a solid, with no barrier, as a bare adatom. On a flat face a lone one usually lies well above the solid, so the last ligand may leave more easily at a real step or island. A metal atom can also do so with one of the face's O, as at a kink, and in a further run with one halogen. Either can give etching, which may or may not be real. Where DFT's layers of a compound film's own elements, or of Al or Zn, gather into islands, atoms also pass straight between those and the solids, which can speed etching as well as growth, though a step's values are a lone adatom's. Other atoms first have to leave theirs.", "simulation": "Our own mean-field rate equations, with 15 sites a nm² and nothing fitted to measurements, ran from the clean face for up to 100 cycles. Residues can go on building up for thousands, so even a growth that isn't marked as still changing may later fall, or stop. By-products never return, one with a metal, Si or B but no C or H leaves no faster than its vapour pressure in that functional allows (where it isn't also a reactant, and the calculated solids and 100 Pa of O2 can make it up; RPBE's is often many powers of ten above the others', and can give false etching), and the face keeps its structure. In a cycle, residues stay on top and block the face, and a solid that their chemical potentials favour is only noted. The precursor was also run by itself, on the steps that all its cycles on this face share, and once more with its metal's carbides, nitrides, oxides and phosphides free to grow and one atomic layer of the film within reach. Any carbon of its own can also become graphite, with no barrier, in a third such run, and in no other. In those three its own O, and its N except on a nitride, are crowded as its other fragments are. No other solid has a surface of its own, so the model can miss the growth of an oxide that ends a real window. The cycles ended sooner only where they repeated exactly, or were very slow to integrate. Any others are marked as still changing if their deposit varied by over 5% plus 0.005 atoms a nm² in the last 30, unless they swing. A swing's mean can depend on the time steps. Bare foreign adatoms that are under 1e-20 a site name no solid, unless the face also holds islands of them, or bare carbon chains.", "crowding": "A fragment's binding weakens as in DFT's layers of it, or of one with the same two or more atoms other than H, and steeply beyond the densest, which a small cell can make too sharp for a large ligand. Any other, and NH3, is raised by the layer's spreading pressure times its van der Waals footprint, and if it's volatile by at most its binding. Any attraction in DFT's layers is left out, unless single atoms gather into islands. A gas with a calculated vapour pressure counts as volatile above 1e-4 Pa, a sharp switch that can itself start or stop the growth. Only this cycle's own layers lend their curves, so another cycle on this face may crowd the same fragment differently. A molecule that may lie on top of the layer takes almost no room, so one that evaporates slowly can pile up past a layer. A metal complex's saddle is raised as its reactants are, and any other by the mean of its two sides. There are no hydrogen bonds between unlike species, so NH3 and H2O are hindered too much. In 5678 of our rev-vdW-DF2 calculations of a fragment or a saddle in a layer of another, made after this rule was chosen, the mean rise was 0.52 eV, and 0.80 eV by this rule, whose mean error was 0.50 eV (77% of the rises' mean size). 40% of those layers were of O, CO, Cl or F, and 75% on pure metals. A full layer can jam, since a step's products need their whole size in it, which can give a false lack of growth. Growth can be very sensitive to those sizes: making one residue 7% smaller cut one cycle's a hundredfold, and giving fragments that differ only in H their own sizes, in place of one, moved some onsets by over 200 K, in several functionals alike. The model also assumes that H crowds only H, that bare metal atoms crowd only each other, that a co-reactant's own O, N, halogen, Si, B, Al or Zn species crowd only each other (but for O beside a halide or oxide precursor), and that all the rest crowd each other. In DFT's layers those groups do crowd each other. The assumption stands in for a real layer's defects and for reactions on top of it, so the groups' amounts can add up to more than a real face holds. One further run has a single group."}, "checks_against_measurements": ["This model missed our pass mark against published processes (70% of each outcome right, and temperatures within 50 K, better than guessing their median and 75% in order). So did an earlier version, whose cases guided its changes. It ran at its own doses, on flat faces, and is fitted to no case, but wasn't built blind to any. Growth counted, self-limited or not, at any temperature that the paper tried, unless one foreign solid stayed favoured. The figures are rev-vdW-DF2's. Its new cases are too few for a pass. Of 6 processes that grew the metal, it grew it in 3, but all of those are just old cases with one more dose. In 6 that grew an oxide or a nitride, it grew no metal, but nothing else either. For 7 precursors, its temperatures of decomposition were a mean 219 K from the published ones (42% of the absolute temperature; +162 K with its sign), or 120 K (23%; +40 K) if their carbon can become graphite, against 85 K for guessing their median. Many of the published ones are only upper bounds, and one is disputed. On the old cases, which are no test of the changes, it grew the metal in 19 of the 24 that did (RPBE in 4, and rev-vdW-DF2 in 2 if every adsorbate crowds every other), and wrongly in 3 of the 11 that didn't. It was off by 78 K (16%; +58 K) in 18 lowest reported temperatures of growth, against 47 K for guessing, and by 267 K (50%; +255 K) in 8 of decomposition, or 126 K (24%; +37 K) with graphite, against 86 K. Temperatures outside 50 to 650 °C count as those ends, and without graphite 9 of the 15 precursors didn't decompose below 650 °C. Most of the processes that grew the metal burn the ligands of Ru, Rh or Ir, and none confirms the model's growth from a chloride, or of a silicide or an aluminide.", "The model also missed our pass mark on published processes for Co, Cu, Ni, Pt, W and four nitrides, with no silicide or aluminide among them. They were listed beforehand, but the model was then changed after runs on closely related cycles, and a few weren't calculated. In rev-vdW-DF2 it grew the metal in 13 of 15 that did (7 if every adsorbate crowds every other, and 4 in RPBE), though two of those were only a Cu precursor's own decomposition. The count stayed at 13 until more of nitrogen's steps were added, which made it 14, but that came after these results had been seen, so the gain is no test. It grew the metal in just 2 of 12 more that had been set aside as poorer tests. It grew a conducting nitride in 2 of 10 that did, and only from 450 °C. Of 28 that gave an oxide, another nitride or nothing, it wrongly grew the conductor in 11 (4 with that crowding), and nothing in 14. With O₂ or O₃ as the only co-reactant, all 12 processes of Co, Cu, Ni and W really gave oxides, but it gave the metal in 7. It was off by a mean 122 K (23% of the absolute temperature; +89 K with its sign) in 11 lowest reported temperatures of growth, most of all on the nitrides, against 79 K for guessing their median. In 11 temperatures of decomposition, many only bounds and none on Cu or Ni, it was off by 264 K (51%; +264 K), or 135 K (26%; +84 K) with graphite, against 66 K. Those figures count as 650 °C the 2 that didn't grow below that, and the 7 that didn't decompose (1 with graphite).", "Against the tabulated enthalpies of 26 whole reactions of 12 precursors (halides, carbonyls and RuO₄), for each molecule of precursor, the mean absolute error was 1.57 eV (47% of the mean size) in rev-vdW-DF2, 1.59 (47%) in r²SCAN+rVV10, 1.94 (57%) in optB88-vdW and 1.76 (52%) in RPBE. Every one was too far uphill in every method, so the methods' spread doesn't show this error. VASP repeated three of them in all but RPBE, and was a further 0.05 to 0.36 eV uphill (2% to 13% of the error). In rev-vdW-DF2, 93 differences between them of over 0.3 eV (5.1 on average) were 15% off, and 95% had the right sign. So rev-vdW-DF2 missed our pass mark (0.5 eV and 15%). For 3 that burn two precursors' ligands, the mean absolute error was 5.53 eV (8.9% of the mean size) in rev-vdW-DF2, 4.46 (7.1%) in r²SCAN+rVV10, 5.67 (9.1%) in optB88-vdW and 4.88 (7.8%) in RPBE. So rev-vdW-DF2 missed our pass mark (the same).", "Against 15 barriers of small molecules on Ru, Rh, Ir and NiAl, derived from measurements (three are those of functionals that match molecular beams, one of them RPBE), the mean absolute error was 0.41 eV (46% of the mean size) in rev-vdW-DF2, 0.50 (55%) in r²SCAN+rVV10, 0.35 (39%) in optB88-vdW and 0.16 (18%) in RPBE. On average rev-vdW-DF2 put the 7 from the gas 0.56 eV (77%) too low, the 5 splittings on the surface 0.29 eV (31%) too low and the 3 recombinations 0.28 eV (22%) too high. In rev-vdW-DF2, 29 differences between them of over 0.2 eV (0.87 on average) were 58% off, and 86% had the right sign. So rev-vdW-DF2 missed our pass mark (0.2 eV and 25%, with differences under 50% off and 85% right in sign). RPBE met it. Trends between faces are barely tested. No measured case had a halogen, a precursor or a large ligand, or was on Mo or a silicide.", "Against 9 binding energies of H, O and small molecules on Ru, Rh and Ir, derived from measurements, the mean absolute error was 0.33 eV (29% of the mean size) in rev-vdW-DF2, 0.49 (43%) in r²SCAN+rVV10, 0.33 (29%) in optB88-vdW and 0.29 (25%) in RPBE. In rev-vdW-DF2, all of them were too strong. RPBE's error is mostly that of NH₃ and two alkanes, which it binds too weakly or not at all. In rev-vdW-DF2, 7 differences between them of over 0.2 eV (0.61 on average) were 25% off, and 100% had the right sign. So rev-vdW-DF2 missed our pass mark (0.2 eV and 25%, with differences under 50% off and 85% right in sign). Trends between faces are barely tested. No measured case had a halogen, a precursor or a large ligand, or was on Mo or a compound."], "this_network": {"fragments": 64, "steps": {"with a saddle": 114, "with no saddle on their lowest proposed path": 1, "with an estimated top": 3, "dropped, since a fragment of theirs falls apart by itself": 1}, "layers": 11}, "how_steps_are_given": "Each functional's list is the reaction energy and the barrier (electronic, in eV), and log10 of the rate constant per second at 200, 300 and 400 °C. All are for the bare face, and count from reactants that lie apart, so crowding changes them. A rate is the constant times each reactant's coverage, and a landing's is for one site at its dose's pressure. The bonds and the prefactor are rev-vdW-DF2's, and the prefactor goes with the electronic barrier at 300 °C. The lists of fastest steps rank only scissions, chosen transfers and desorption, and not additions or most other reverse steps, which may be faster.", "cycle": {"simulation": "rev-vdW-DF2's at 400 °C", "outcome": "no growth of W, with solid W17O47 favoured", "route": "A closed route for one unit of film, which doesn't run at any useful rate. It's pieced together from the commonest steps in any of that simulation's cycles, with a preference for taking up a co-reactant and for ordinary by-products.", "net": {"reaction": "WOF4(g) + 2 HCHO(g) → W(s) + CO2(g) + CO(g) + 4 HF(g)", "electronic energy, and free energy at 200, 300 and 400 °C with each gas at 1 bar, in eV": {"rev-vdW-DF2": [2.14, 0.27, -0.12, -0.5], "r²SCAN+rVV10": [2.26, 0.39, 0.0, -0.38], "optB88-vdW": [2.49, 0.61, 0.23, -0.16], "RPBE": [2.08, 0.2, -0.18, -0.57]}, "agreement": "The functionals disagree on the sign at 300 °C, where they differ by up to 0.41 eV, or 309% of its mean size.", "by_other_methods": {"about": "Enthalpy at 298 K, partly from measurement. The gases and the solid's free atoms are in each method, in Gaussians, with rev-vdW-DF2's vibrations. The atoms condense by their elements' measured enthalpies of sublimation (CRC Handbook, 2000), and a compound forms from its elements in rev-vdW-DF2. It has no spin–orbit coupling, whose lowering of a heavy atom would put deposition further downhill. No rate or simulation uses it. Against the tabulated enthalpies of 12 reductions of gaseous halides and oxides by H₂, the mean absolute error was 0.46 eV (20% of the mean size) in ωB97M-V, 0.55 (23%) in ωB97M(2) and 0.35 (15%) in CCSD(T). So ωB97M-V missed our pass mark (0.5 eV and 15%). On the 26 reactions by which the slabs' methods were checked, the mean absolute error was 0.72 eV (21% of the mean size) in ωB97M-V, 0.85 (25%) in ωB97M(2) and 0.32 (9.4%) in CCSD(T). On the 3 that burn ligands, the mean absolute error was 1.68 eV (2.7% of the mean size) in ωB97M-V, 1.68 (2.7%) in ωB97M(2) and 0.32 (2.1%) in CCSD(T) (on the 1 that gave a value). No scored case had Rh or Ir.", "enthalpy_at_25_°C_eV": {"CCSD(T)": 1.07, "ωB97M-V": 0.85, "ωB97M(2)": 1.42}}}, "doses": [{"dose": "WOF4", "sum": "WOF4(g) → W(s) + 4 F* + O*", "steps": [{"step": "WOF4(g) → WOF4*", "rev-vdW-DF2": [-2.87, 0.0, 3.7, 3.6, 3.6], "r²SCAN+rVV10": [-3.4, 0.0, 3.7, 3.6, 3.6], "optB88-vdW": [-2.9, 0.0, 3.7, 3.6, 3.6], "RPBE": [-1.44, 0.0, 3.7, 3.6, 3.6]}, {"step": "WOF4* → WOF3* + F*", "rev-vdW-DF2": [-0.76, 0.15, 11.4, 11.7, 11.9], "r²SCAN+rVV10": [-0.8, 0.19, 11.0, 11.4, 11.6], "optB88-vdW": [-0.76, 0.14, 11.5, 11.7, 11.9], "RPBE": [-0.79, 0.07, 12.3, 12.4, 12.5], "bonds_at_the_saddle": "W–F 2.90 Å", "log10_prefactor": 13.0}, {"step": "WOF3* → WOF2* + F*", "rev-vdW-DF2": [0.15, 0.78, 4.7, 6.2, 7.2], "r²SCAN+rVV10": [0.18, 0.82, 4.3, 5.8, 6.9], "optB88-vdW": [0.15, 0.77, 4.8, 6.2, 7.2], "RPBE": [0.14, 0.76, 5.0, 6.4, 7.4], "bonds_at_the_saddle": "W–F 2.53 Å", "log10_prefactor": 13.0}, {"step": "WOF2* → WF2* + O*", "rev-vdW-DF2": [-0.64, 0.33, 9.1, 9.7, 10.2], "r²SCAN+rVV10": [-0.76, 0.27, 9.8, 10.3, 10.6], "optB88-vdW": [-0.6, 0.35, 8.9, 9.5, 10.0], "RPBE": [-0.41, 0.48, 7.5, 8.4, 9.0], "bonds_at_the_saddle": "W–O 2.62 Å", "log10_prefactor": 12.6}, {"step": "WF2* → WF* + F*", "rev-vdW-DF2": [0.23, 0.71, 5.9, 7.2, 8.1], "r²SCAN+rVV10": [0.23, 0.79, 5.0, 6.5, 7.5], "optB88-vdW": [0.23, 0.71, 5.9, 7.2, 8.2], "RPBE": [0.08, 0.51, 8.1, 9.0, 9.7], "bonds_at_the_saddle": "W–F 2.59 Å", "log10_prefactor": 13.5}, {"step": "WF* → W* + F*", "rev-vdW-DF2": [0.62, 0.96, 2.4, 4.1, 5.4], "r²SCAN+rVV10": [0.65, 1.06, 1.3, 3.2, 4.6], "optB88-vdW": [0.61, 0.93, 2.6, 4.4, 5.6], "RPBE": [0.86, 1.13, 0.5, 2.6, 4.1], "bonds_at_the_saddle": "W–F 3.23 Å", "log10_prefactor": 12.5}, {"step": "W* → W(s)", "reaction_energy_eV": {"rev-vdW-DF2": -1.3, "r²SCAN+rVV10": -1.36, "optB88-vdW": -1.22, "RPBE": -1.2}}]}, {"dose": "HCHO", "sum": "2 HCHO(g) + 4 F* + O* → CO2(g) + CO(g) + 4 HF(g)", "steps": [{"step": "HCHO(g) → HCHO*", "times": "2", "rev-vdW-DF2": [-2.47, 0.0, 5.2, 5.1, 5.1], "r²SCAN+rVV10": [-2.85, 0.0, 5.2, 5.1, 5.1], "optB88-vdW": [-2.38, 0.0, 5.2, 5.1, 5.1], "RPBE": [-1.67, 0.0, 5.2, 5.1, 5.1]}, {"step": "HCHO* → HCO* + H*", "times": "2", "rev-vdW-DF2": [-0.59, 0.33, 10.6, 11.0, 11.4], "r²SCAN+rVV10": [-0.68, 0.34, 10.5, 11.0, 11.4], "optB88-vdW": [-0.57, 0.37, 10.2, 10.7, 11.1], "RPBE": [-0.58, 0.35, 10.4, 10.9, 11.3], "bonds_at_the_saddle": "C–H 1.61 Å", "log10_prefactor": 14.0}, {"step": "HCO* → CO* + H*", "times": "2", "rev-vdW-DF2": [-0.02, 0.92, 5.1, 6.6, 7.7], "r²SCAN+rVV10": [-0.12, 0.94, 4.9, 6.5, 7.6], "optB88-vdW": [0.01, 0.96, 4.6, 6.2, 7.4], "RPBE": [-0.18, 0.79, 6.4, 7.7, 8.7], "bonds_at_the_saddle": "C–H 1.45 Å", "log10_prefactor": 14.7}, {"step": "CO* + O* → CO2*", "rev-vdW-DF2": [1.52, 1.69, -5.3, -2.2, 0.0], "r²SCAN+rVV10": [1.7, 1.89, -7.4, -3.9, -1.4], "optB88-vdW": [1.53, 1.68, -5.2, -2.1, 0.1], "RPBE": [1.56, 1.71, -5.5, -2.4, -0.1], "bonds_at_the_saddle": "C–O 1.69 Å", "log10_prefactor": 12.7}, {"step": "CO2* → CO2(g)", "rev-vdW-DF2": [1.63, 1.63, -0.7, 2.3, 4.4], "r²SCAN+rVV10": [1.89, 1.89, -3.5, 0.0, 2.4], "optB88-vdW": [1.58, 1.58, -0.2, 2.7, 4.7], "RPBE": [0.7, 0.7, 9.2, 10.4, 11.3], "log10_prefactor": 16.6}, {"step": "CO* → CO(g)", "rev-vdW-DF2": [-5.1, -1.4, 1.2], "r²SCAN+rVV10": [2.33, 2.33, -8.1, -3.9, -1.0], "optB88-vdW": [1.95, 1.95, -4.0, -0.5, 1.9], "RPBE": [1.52, 1.52, 0.5, 3.2, 5.1], "log10_prefactor": 16.6}, {"step": "F* + H* → HF*", "times": "4", "rev-vdW-DF2": [1.61, 1.69, -4.2, -1.1, 1.1], "r²SCAN+rVV10": [1.81, 1.89, -6.3, -2.8, -0.4], "optB88-vdW": [1.64, 1.74, -4.6, -1.5, 0.8], "RPBE": [1.44, 1.58, -3.0, -0.1, 2.0], "bonds_at_the_saddle": "F–H 1.15 Å", "log10_prefactor": 13.8}, {"step": "HF* → HF(g)", "times": "4", "rev-vdW-DF2": [0.31, 0.31, 11.0, 11.5, 11.8], "r²SCAN+rVV10": [0.41, 0.41, 9.9, 10.6, 11.1], "optB88-vdW": [0.31, 0.31, 11.0, 11.5, 11.8], "RPBE": [0.04, 0.04, 13.0, 13.1, 13.1], "log10_prefactor": 14.2}]}]}, "competing_reactions": {"fastest_steps_of_each_reactant_and_ligand": {"WOF4*": [{"step": "WOF4* → WOF3* + F*", "values": "as above"}, {"step": "WOF4* → WF4* + O*", "rev-vdW-DF2": [-0.96, 0.14, 11.0, 11.2, 11.4], "r²SCAN+rVV10": [-1.1, 0.08, 11.6, 11.7, 11.8], "optB88-vdW": [-0.94, 0.15, 10.8, 11.1, 11.3], "RPBE": [-0.91, 0.2, 10.4, 10.7, 11.0], "bonds_at_the_saddle": "W–O 2.47 Å", "log10_prefactor": 12.5}, {"step": "WOF4* + H* → WOF3* + HF*", "note": "Its top is the highest of several saddles.", "rev-vdW-DF2": [0.85, -7.9, -4.2, -1.6], "r²SCAN+rVV10": [1.02, 2.15, -9.0, -5.0, -2.3], "optB88-vdW": [0.88, 2.11, -8.6, -4.7, -2.0], "RPBE": [0.65, 2.21, -9.6, -5.6, -2.8], "bonds_at_the_saddle": "W–F 2.18 Å, F–H 1.16 Å", "log10_prefactor": 13.8}, {"step": "WOF4* → WOF4(g)", "rev-vdW-DF2": [2.87, 2.87, -12.5, -7.3, -3.7], "r²SCAN+rVV10": [3.4, 3.4, -18.1, -12.0, -7.7], "optB88-vdW": [2.9, 2.9, -12.8, -7.6, -3.9], "RPBE": [1.44, 1.44, 2.7, 5.2, 7.0], "log10_prefactor": 17.9}], "HCHO*": [{"step": "HCHO* → HCO* + H*", "values": "as above"}, {"step": "HCHO* → CH2* + O*", "rev-vdW-DF2": [-1.69, 0.31, 10.3, 10.8, 11.2], "r²SCAN+rVV10": [-1.81, 0.35, 9.9, 10.5, 10.9], "optB88-vdW": [-1.68, 0.29, 10.4, 10.9, 11.3], "RPBE": [-1.63, 0.32, 10.2, 10.7, 11.1], "bonds_at_the_saddle": "C–O 1.86 Å", "log10_prefactor": 13.5}, {"step": "HCHO* → HCHO(g)", "rev-vdW-DF2": [2.47, 2.47, -8.6, -4.1, -1.0], "r²SCAN+rVV10": [2.85, 2.85, -12.6, -7.4, -3.8], "optB88-vdW": [2.38, 2.38, -7.6, -3.3, -0.3], "RPBE": [1.67, 1.67, 0.0, 3.0, 5.1], "log10_prefactor": 17.6}]}, "the_precursor_alone": {"about": "One dose and purge of the precursor on the clean face at 400 °C, in rev-vdW-DF2's simulation.", "gases_given_off_less_taken_up_per_nm2": {"WOF4(g)": -49, "WF6(g)": 26, "WO2F2(g)": 18, "WF5(g)": 0.071}, "left_on_each_nm2": {"O*": 13, "F*": 0.09}, "doubt": "For its gases to leave at 400 °C, the model's crowding has to weaken their binding: WO2F2's by at least 1.2 eV. On a real face they may stay, or react in another way.", "one_of_its_routes": "WOF4(g) → 1/2 WF6(g) + 1/2 WO2F2(g)", "steps": [{"step": "WOF4(g) → WOF4*", "values": "as above"}, {"step": "WOF4* → WF4* + O*", "times": "1/2", "values": "as above"}, {"step": "WOF4* → WOF3* + F*", "times": "1/2", "values": "as above"}, {"step": "WOF3* → WOF2* + F*", "times": "1/2", "values": "as above"}, {"step": "WF4* + F* → WF5*", "times": "1/2", "rev-vdW-DF2": [0.54, 0.82, 2.9, 4.5, 5.5], "r²SCAN+rVV10": [0.55, 0.82, 2.9, 4.5, 5.5], "optB88-vdW": [0.55, 0.83, 2.9, 4.4, 5.5], "RPBE": [0.55, 0.9, 2.1, 3.8, 5.0], "bonds_at_the_saddle": "W–F 2.09 Å", "log10_prefactor": 11.7}, {"step": "WF5* + F* → WF6*", "times": "1/2", "rev-vdW-DF2": [1.99, 1.99, -7.1, -3.3, -0.6], "r²SCAN+rVV10": [2.14, 2.14, -8.7, -4.6, -1.7], "optB88-vdW": [1.86, 1.86, -5.7, -2.1, 0.4], "RPBE": [1.49, 1.49, -2.4, 0.1, 1.9], "bonds_at_the_saddle": "W–F 2.18 Å", "log10_prefactor": 14.2}, {"step": "WF6* → WF6(g)", "times": "1/2", "rev-vdW-DF2": [1.14, 1.14, 3.7, 5.6, 7.0], "r²SCAN+rVV10": [1.62, 1.62, -1.5, 1.4, 3.4], "optB88-vdW": [1.32, 1.32, 1.8, 4.1, 5.7], "RPBE": [0.17, 0.17, 13.0, 13.1, 13.1], "log10_prefactor": 15.7}, {"step": "WOF2* + O* → WO2F2*", "times": "1/2", "rev-vdW-DF2": [0.53, 0.8, 4.1, 5.6, 6.6], "r²SCAN+rVV10": [0.55, 0.81, 4.0, 5.5, 6.5], "optB88-vdW": [0.56, 0.8, 4.1, 5.6, 6.6], "RPBE": [0.66, 0.78, 4.3, 5.8, 6.8], "bonds_at_the_saddle": "W–O 2.71 Å", "log10_prefactor": 12.6}, {"step": "WO2F2* → WO2F2(g)", "times": "1/2", "rev-vdW-DF2": [3.74, 3.74, -21.5, -14.7, -9.9], "r²SCAN+rVV10": [4.34, 4.34, -27.9, -20.0, -14.4], "optB88-vdW": [3.7, 3.7, -21.0, -14.3, -9.6], "RPBE": [2.24, 2.24, -5.5, -1.5, 1.3], "log10_prefactor": 18.2}]}, "by_thermodynamics": {"about": "Each reactant's most favourable overall reaction by itself or with the film, whatever its rate, among the calculated solids and this network's gases, by rev-vdW-DF2's free energy at 300 °C.", "WOF4": "none", "HCHO": {"reaction": "1.362 W(s) + HCHO(g) → 0.02128 W17O47(s) + WC(s) + H2(g)", "electronic energy, and free energy at 200, 300 and 400 °C with each gas at 1 bar, in eV": {"rev-vdW-DF2": [-2.45, -2.29, -2.23, -2.17], "r²SCAN+rVV10": [-2.53, -2.37, -2.31, -2.25], "optB88-vdW": [-2.52, -2.36, -2.3, -2.24], "RPBE": [-1.68, -1.52, -1.45, -1.39]}, "agreement": "The functionals agree on the sign at 300 °C, where they differ by up to 0.86 eV, or 41% of its mean size."}}, "decomposition_in_the_gas": {"method": "Single points in Gaussian bases in our DFT code, on PBE0-D3(BJ) structures, for the single steps that a search with the learned potential OrbMol-v2 found likeliest. Saddles have transition-state theory's rates, and bonds that break without one a ceiling, from rejoining at every collision. The rates are for 10 Pa of the vapour in 100 Pa of N2, and are forward ones alone, so less is lost where the products rejoin. Surfaces, chains and routes of several steps aren't counted, and can be far faster. Against 5 measured rates of silanes' and aluminium alkyls' eliminations at high pressure, the rates were off by a mean factor of 18.1 in ωB97M-V, 19.8 in PBE0-D3(BJ) and 86.0 in r²SCAN-D4. As free-energy barriers, in ωB97M-V, 8 differences between them of over 0.2 eV (0.68 on average) were 29% off, and 100% had the right sign. So ωB97M-V missed our pass mark (tenfold, with differences under 50% off and 85% right in sign). No transition metal's rate was checked, nor the slowing at low pressure. These rates aren't in the simulation.", "WOF4": {"fastest_at_400_°C": "WOF4 → WOF3 + F", "log10 of a ceiling on the calculated channels' forward rate per second at 200, 300 and 400 °C": {"ωB97M-V": [-39.7, -29.6, -22.5], "PBE0-D3(BJ)": [-39.5, -29.4, -22.4], "r²SCAN-D4": [-42.5, -31.9, -24.5], "ωB97M(2)": [-40.7, -30.4, -23.2], "CCSD(T)": [-40.8, -30.5, -23.3]}}, "HCHO": {"fastest_at_400_°C": "HCHO → CO + H2", "log10 of the calculated channels' forward rate per second at 200, 300 and 400 °C": {"ωB97M-V": [-27.2, -20.6, -16.0], "PBE0-D3(BJ)": [-26.6, -20.1, -15.5], "r²SCAN-D4": [-25.1, -18.9, -14.5], "ωB97M(2)": [-28.1, -21.3, -16.5], "CCSD(T)": [-27.1, -20.5, -15.9]}}}}, "simulated_growth": {"about": "Simulated every 25 °C. Growth is the metal's atoms a nm² in the last cycle, and counts from 0.15. It's unlimited, as in chemical vapour deposition, if it's over 30 or if a dose of the precursor by itself still deposits over a quarter as much after 200 to 1,900 s of it, on the shared steps, which lack any traps or routes that this cycle's add. That deposit may then still be changing, by tenfold or more. What one reactant deposits otherwise is named at about that share, and etching is a net loss of the metal. Such rates assume an endless supply of gas. Self-limited growth needn't be saturated, since the cycle may clear the residues that stop a reactant by itself. A window is where growth is self-limited, the metal's share of the deposit is within 9 at.% of the film's, the precursor doesn't go on depositing with its residues, and no foreign solid is named. One is named only if it's favoured at the end of every dose (in unlimited growth, of the precursor's), among the elements and the incomplete set of compounds, nearly all binary, that were calculated. The face also has to hold over one atom a nm² of each of its foreign elements, even if only in whole ligands, so a solid may be favoured within a window too. Of several, the one that gains most for each of its atoms is named, though another may be more stable. All four functionals put every checked deposition from a halide, a carbonyl or RuO4 too far uphill, by about half of its enthalpy's mean size, so a lack of growth, or etching, may be false even where they agree.", "doubt": "WO2F2 leaves as fast as its vapour pressure in the model allows at 200 to 250 °C in r²SCAN+rVV10; 175 to 200 °C in optB88-vdW. That rate is an upper bound, and the pressure can be several powers of ten off, so any etching, onset or end of growth there is unsure. Near or below the simulated amounts of O*, DFT's layers rebuild the face or react, so their saturation is unsure, and a real face may go on reacting.", "rev-vdW-DF2": {"outcomes": {"50 to 100 °C": "no growth of W, with solid C favoured", "125 to 625 °C": "no growth of W, with solid W17O47 favoured", "650 °C": "no growth of W"}, "°C": [100, 150, 200, 250, 300, 350, 400], "W in a cycle": [0, 0, 0, 0, 0, 0, 0], "W from the precursor alone": [0, 0.013, 0.026, 0, 0, 0, 0], "at_400_°C_where_the_cycles_give_no_growth": {"left_on_each_nm2": {"O*": 14}}}, "r²SCAN+rVV10": {"outcomes": {"50 to 150 °C": "no growth of W, with solid C favoured", "175 to 650 °C": "no growth of W, with solid W17O47 favoured"}, "°C": [100, 150, 200, 250, 300, 350, 400], "W in a cycle": [0, 0, 0, 0, 0, 0, 0], "W from the precursor alone": [0, 0, 0.024, 0.0093, 0, 0, 0], "at_400_°C_where_the_cycles_give_no_growth": {"left_on_each_nm2": {"O*": 14}}}, "optB88-vdW": {"outcomes": {"50 to 100 °C": "no growth of W, with solid C favoured", "125 to 650 °C": "no growth of W, with solid W17O47 favoured"}, "°C": [100, 150, 200, 250, 300, 350, 400], "W in a cycle": [0, 0, 0, 0, 0, 0, 0], "W from the precursor alone": [0, 0.0091, 0.025, 0, 0, 0, 0], "at_400_°C_where_the_cycles_give_no_growth": {"left_on_each_nm2": {"O*": 14}}}, "RPBE": {"outcomes": {"50 to 450 °C": "no growth of W, with solid C favoured", "475 to 525 °C": "no growth of W, with solid WC favoured", "550 to 575 °C": "etching, with solid WC favoured", "600 to 650 °C": "etching"}, "°C": [100, 150, 200, 250, 300, 350, 400], "W in a cycle": [0, 0, 0, 0, 0, 0, 0], "W from the precursor alone": [0, 0.025, 0.019, 0, 0, -0.017, -0.23], "still_changing_in_the_last_cycle": "575 °C", "at_400_°C_where_the_cycles_give_no_growth": {"left_on_each_nm2": {"O*": 12, "C2*": 1.1}}}, "rev-vdW-DF2, if every adsorbate crowds every other": {"50 to 150 °C": "no growth of W, with solid C favoured", "175 to 650 °C": "no growth of W, with solid W17O47 favoured"}, "rev-vdW-DF2, if a metal atom can join or leave the film with one halogen, as at a kink": {"50 to 100 °C": "no growth of W, with solid C favoured", "125 to 500 °C": "no growth of W, with solid W17O47 favoured", "525 to 650 °C": "etching"}}, "one_simulated_cycle": {"about": "Cycle 66 of rev-vdW-DF2's simulation at 400 °C, on each nm². Only the largest amounts are given.", "doses": [{"dose": "WOF4", "gases_given_off_less_taken_up": {}, "left_after_its_purge": {"O*": 14}}, {"dose": "HCHO", "gases_given_off_less_taken_up": {"HCHO(g)": -940, "H2(g)": 940, "CO(g)": 940}, "left_after_its_purge": {"O*": 14}}]}, "simulated_window_up_to_400_°C": {"rev-vdW-DF2": "none", "r²SCAN+rVV10": "none", "optB88-vdW": "none", "RPBE": "none", "agreement": "No functional has one.", "rev-vdW-DF2, if every adsorbate crowds every other": "none", "rev-vdW-DF2, if a metal atom can join or leave the film with one halogen, as at a kink": "none"}}